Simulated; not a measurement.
{"formula": "La3NbO7", "space_group": "Cmcm", "property": "phonon spectrum", "method": {"name": "harmonic phonons by finite displacements in r²SCAN", "program": "Our DFT code for the forces and phonopy 4.13 for the interpolation, with our own scripts for the force constants and sums", "known_error": "In our tests of r²SCAN, 11 of 136 crystals with a measured structure had an imaginary mode, and in 7 crystals whose lowest mode was at 20i to 73i cm⁻¹, VASP's lay within 9 cm⁻¹ of it."}, "notes": ["The force constants are from frozen waves at 6 distinct wavevectors, on a superlattice that is at least 13 Å across.", "The LO–TO splitting is from Born charges and ε∞ found by perturbation theory in our DFT code with r²SCAN.", "The zone's boundary is listed only where a wave doubles the cell.", "The dispersion's lines are in the reciprocal axes of the conventional cell, and run from Γ up to the wave that doubles the primitive cell. A point with * is interpolated, which is least sure for the lowest branches, and can make a real mode imaginary. At ζ = 0 the longitudinal modes have their shift for that direction.", "A negative frequency is an imaginary one.", "Wavevectors q are in the reciprocal axes of the conventional cell.", "The remaining notes are on the crystal's structure and ground state.", "A measured crystal that otherwise matches it is reported with a distortion to a lower symmetry, which the calculated one lacks.", "In a wide-gap oxide of Ti, V, Nb, Ta, Mo or W, the gap in r²SCAN is typically 0 to 15% below the measured edge of absorption, by our tests."], "caution": "Some of these results are doubtful; see the notes after them.", "structure": {"cell": {"a": 11.194, "b": 7.56, "c": 7.785}, "sites": [["La", "4a", 0, 0, 0], ["La", "8g", 0.2257, 0.3004, 0.25], ["Nb", "4b", 0, 0.5, 0], ["O", "4c", 0, 0.435, 0.25], ["O", "8g", 0.1301, 0.0254, 0.25], ["O", "16h", 0.1244, 0.3149, 0.534]], "relaxed_in": "r²SCAN", "starting_structure": "a calculated one from the Materials Project"}, "values": {"has_imaginary_modes": true, "most_imaginary_frequency_cm-1": -61, "most_imaginary_at": "q = (1, 0, 0)", "highest_frequency_cm-1": 809, "optical_frequencies_at_gamma_cm-1": [-51, -29, 69, 75, 84, 84, 85, 109, 115, 119, 120, 123, 129, 131, 136, 151, 162, 165, 170, 185, 185, 190, 199, 228, 229, 236, 238, 258, 262, 269, 272, 276, 294, 299, 302, 302, 317, 322, 341, 345, 353, 358, 365, 367, 396, 399, 414, 423, 425, 428, 429, 436, 439, 441, 505, 517, 522, 528, 546, 561, 602, 694, 809], "frequencies_at_zone_boundary_cm-1": {"q = (1, 0, 0)": [-61, -37, 60, 64, 75, 85, 88, 90, 92, 92, 94, 101, 107, 110, 120, 124, 137, 140, 151, 156, 165, 167, 184, 187, 215, 220, 222, 231, 241, 243, 243, 263, 270, 273, 280, 288, 299, 314, 314, 334, 338, 343, 347, 351, 357, 364, 370, 371, 395, 413, 413, 447, 454, 465, 476, 479, 492, 517, 519, 528, 537, 549, 612, 645, 701, 806], "q = (1, 0, 1/2)": [-42, -42, 69, 69, 88, 88, 94, 94, 96, 96, 103, 103, 114, 114, 126, 126, 132, 132, 153, 153, 181, 181, 198, 198, 205, 205, 216, 216, 242, 242, 267, 267, 282, 282, 293, 293, 309, 309, 321, 321, 335, 335, 355, 355, 365, 365, 370, 370, 384, 384, 426, 426, 449, 449, 488, 488, 495, 495, 545, 545, 576, 576, 588, 588, 769, 769], "q = (0, 0, 1/2)": [-30, -30, 64, 64, 75, 75, 96, 96, 100, 100, 106, 106, 117, 117, 138, 138, 139, 139, 156, 156, 158, 158, 196, 196, 205, 205, 227, 227, 240, 240, 269, 269, 281, 281, 304, 304, 313, 313, 319, 319, 327, 327, 346, 346, 368, 368, 384, 384, 414, 414, 419, 419, 423, 423, 471, 471, 483, 483, 512, 512, 575, 575, 601, 601, 775, 775], "q = (1/2, 1/2, 1/2)": [44, 44, 58, 58, 84, 84, 93, 93, 97, 97, 104, 104, 122, 122, 134, 134, 143, 143, 165, 165, 182, 182, 190, 190, 203, 203, 233, 233, 240, 240, 268, 268, 277, 277, 291, 291, 306, 306, 317, 317, 336, 336, 352, 352, 362, 362, 371, 371, 394, 394, 428, 428, 432, 432, 477, 477, 493, 493, 535, 535, 580, 580, 595, 595, 769, 769], "q = (1/2, 1/2, 0)": [48, 49, 51, 56, 58, 63, 79, 79, 97, 103, 106, 110, 111, 123, 123, 132, 132, 141, 148, 156, 167, 173, 187, 201, 206, 206, 226, 238, 239, 242, 253, 255, 266, 276, 290, 294, 306, 308, 317, 324, 326, 328, 347, 361, 361, 373, 375, 381, 389, 408, 423, 426, 432, 444, 447, 498, 504, 510, 511, 534, 543, 548, 599, 653, 696, 807]}, "dispersion_cm-1": {"(ζ, 0, 0)": {"ζ = 0": [-51, -29, 0, 0, 0, 69, 75, 84, 85, 87, 109, 115, 119, 120, 123, 129, 131, 136, 162, 165, 170, 180, 185, 190, 199, 199, 228, 229, 236, 238, 259, 262, 269, 276, 292, 294, 302, 303, 317, 322, 341, 343, 345, 353, 365, 367, 396, 399, 400, 414, 423, 428, 429, 436, 439, 441, 501, 505, 517, 528, 546, 561, 602, 655, 694, 809], "ζ = 1/2*": [-55, -37, 45, 51, 70, 76, 78, 82, 93, 101, 106, 107, 111, 114, 119, 126, 130, 141, 146, 156, 157, 176, 181, 195, 208, 210, 226, 228, 242, 244, 258, 263, 267, 281, 287, 288, 295, 311, 320, 325, 329, 340, 346, 355, 359, 373, 376, 390, 397, 407, 418, 434, 442, 448, 460, 465, 506, 509, 514, 527, 548, 552, 608, 650, 698, 808], "ζ = 1": [-61, -37, 60, 64, 75, 85, 88, 90, 92, 92, 94, 101, 107, 110, 120, 124, 137, 140, 151, 156, 165, 167, 184, 187, 215, 220, 222, 231, 241, 243, 243, 263, 270, 273, 280, 288, 299, 314, 314, 334, 338, 343, 347, 351, 357, 364, 370, 371, 395, 413, 413, 447, 454, 465, 476, 479, 492, 517, 519, 528, 537, 549, 612, 645, 701, 806]}, "(0, ζ, 0)": {"ζ = 0": [-51, 0, 0, 0, 62, 69, 75, 84, 84, 109, 115, 119, 120, 123, 126, 129, 131, 151, 162, 165, 170, 173, 185, 185, 190, 199, 228, 229, 236, 238, 258, 262, 272, 276, 285, 294, 299, 302, 303, 317, 322, 345, 353, 358, 365, 367, 389, 399, 413, 423, 423, 425, 428, 436, 439, 441, 505, 505, 517, 522, 546, 561, 602, 652, 694, 809], "ζ = 1/2*": [36, 46, 48, 58, 59, 65, 73, 91, 92, 101, 107, 107, 112, 119, 122, 126, 150, 154, 156, 156, 165, 166, 187, 193, 205, 207, 221, 236, 240, 246, 251, 252, 264, 277, 298, 300, 307, 308, 317, 320, 322, 333, 348, 351, 363, 372, 376, 380, 399, 410, 416, 427, 434, 440, 445, 496, 512, 514, 517, 523, 540, 550, 622, 629, 698, 807], "ζ = 1": [-61, -37, 60, 64, 75, 85, 88, 90, 92, 92, 94, 101, 107, 110, 120, 124, 137, 140, 151, 156, 165, 167, 184, 187, 215, 220, 222, 231, 241, 243, 243, 263, 270, 273, 280, 288, 299, 314, 314, 334, 338, 343, 347, 351, 357, 364, 370, 371, 395, 413, 413, 447, 454, 465, 476, 479, 492, 517, 519, 528, 537, 549, 612, 645, 701, 806]}, "(0, 0, ζ)": {"ζ = 0": [-34, -29, 0, 0, 0, 75, 84, 84, 85, 96, 109, 115, 119, 123, 123, 129, 132, 136, 151, 162, 165, 170, 185, 185, 190, 228, 229, 236, 238, 258, 260, 269, 272, 276, 294, 299, 302, 303, 307, 317, 341, 345, 353, 358, 365, 367, 396, 399, 409, 414, 425, 428, 429, 436, 439, 441, 496, 505, 517, 522, 528, 561, 602, 670, 694, 809], "ζ = 1/4*": [-33, -28, 36, 40, 60, 84, 84, 88, 89, 102, 111, 113, 113, 128, 129, 134, 134, 149, 153, 157, 158, 160, 182, 188, 196, 217, 230, 233, 249, 252, 259, 273, 281, 282, 284, 292, 311, 311, 314, 319, 328, 338, 353, 359, 364, 370, 381, 395, 410, 412, 422, 424, 426, 427, 452, 461, 494, 496, 504, 522, 548, 573, 595, 637, 732, 802], "ζ = 1/2": [-30, -30, 64, 64, 75, 75, 96, 96, 100, 100, 106, 106, 117, 117, 138, 138, 139, 139, 156, 156, 158, 158, 196, 196, 205, 205, 227, 227, 240, 240, 269, 269, 281, 281, 304, 304, 313, 313, 319, 319, 327, 327, 346, 346, 368, 368, 384, 384, 414, 414, 419, 419, 423, 423, 471, 471, 483, 483, 512, 512, 575, 575, 601, 601, 775, 775]}}, "density_of_states": {"bin_width_cm-1": 50, "percent_of_modes": [2, 11, 13, 9, 9, 9, 10, 10, 7, 5, 5, 3, 2, 0, 1, 1, 1], "percent_imaginary": 1.0}, "mean_frequency_cm-1": null, "zero_point_energy_meV_per_atom": null, "vibrational_entropy_J_per_K_mol_atoms": null, "isochoric_heat_capacity_J_per_K_mol_atoms": null}, "ground_state": {"method": "r²SCAN", "program": "our DFT code", "energy_above_hull_meV_per_atom": 0, "magnetic_order": "none"}, "notes_on_the_results": {"notes": ["There are imaginary modes at 4 of the 6 wavevectors that were calculated. The lowest calculated mode is 61i cm⁻¹ at the zone-boundary point q = (1, 0, 0). It has 67% of its kinetic energy on La and 25% on O, and moves the atoms mostly along b. La moves furthest. So the crystal would distort at 0 K, unless zero-point motion prevents it. Heat can make such a structure stable, which harmonic phonons can't show.", "The optical frequencies at Γ are without the shift of the longitudinal modes, which takes none above the highest.", "The sums over the modes don't count as values, since they need every mode to be real. With every imaginary mode, which is 1.0% of all, taken as a real one of the same size, the sums over the zone give a mean frequency of 291 cm⁻¹, a zero-point energy of 54.2 meV per atom, and at 298 K an entropy of 24.5 and a heat capacity of 20.6 J/(K·mol of atoms). The lowest gap in the spectrum runs from 670 to 694 cm⁻¹."]}, "run_times": {"this_property": ["Our DFT code, r²SCAN single point (22 atoms, 4×4×4 k-mesh): 11 s on 4 vCPUs (AMD EPYC).", "Our DFT code, r²SCAN single point, 90 runs: from 10 s (22 atoms, 4×4×4 k-mesh) to 76 s (44 atoms, 32 k-points) on 16 vCPUs, summing to 49 min.", "Our DFT code, r²SCAN DFPT permittivity and Born charges with their ground state (22 atoms, 36 k-points, 192-point k-mesh for the field's response in a reduced basis): 5.4 min on 16 vCPUs (AMD EPYC).", "phonopy, phonon spectrum and thermal properties from given force constants (22 atoms): 5 s on 4 vCPUs (AMD EPYC).", "phonopy, phonon density of states from given force constants (22 atoms): 3 s on 4 vCPUs (AMD EPYC).", "phonopy, phonon dispersion from given force constants (22 atoms): 2 s on 4 vCPUs (AMD EPYC).", "Together these used 15 vCPU-hours."]}}